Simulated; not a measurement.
{"formula": "PdSeICl", "space_group": "P-1", "property": "effective masses", "method": {"name": "r²SCAN+rVV10 without spin–orbit coupling or phonons, as the bare bands' conductivity masses, averaged over each edge's carriers at 300 K", "program": "The DFT code and BoltzTraP2 26.3.1"}, "notes": ["A carrier's mass is the harmonic mean over directions.", "The distance to the next band is the least at one k-point, among the states within 0.1 eV of the edge.", "Spin–orbit coupling on its heavy atoms can change the masses markedly.", "Coordinates of k are in the reciprocal axes of the conventional cell."], "caution": "Some of these results are doubtful; see the notes after them.", "values": {"electron_mass_mₑ": 0.73, "electron_masses_by_direction_mₑ": {"at 15° from [11−1]": 0.39, "at 4° from [111]": 0.97, "at 25° from [1−10]": 2.0}, "electron_mass_within_layers_mₑ": 0.7, "electron_density_of_states_mass_mₑ": 1.2, "effective_density_of_conduction_states_at_300_K_per_cm3": 3.3e+19, "conduction_bottom_at": "near k = (0.44, 0.06, 0)", "distance_to_the_next_conduction_band_eV": 0.08, "hole_mass_mₑ": 0.99, "hole_masses_by_direction_mₑ": {"at 35° from [110]": 0.56, "at 20° from c": 0.98, "at 23° from [1−1−1]": 4.2}, "hole_mass_within_layers_mₑ": 0.99, "hole_density_of_states_mass_mₑ": 1.8, "effective_density_of_valence_states_at_300_K_per_cm3": 6.2e+19, "valence_top_at": "near k = (−0.09, 0.07, 0.12)", "distance_to_the_next_valence_band_eV": 0.33}, "structure": {"cell": {"a": 4.111, "b": 6.599, "c": 8.778, "alpha": 113.87, "beta": 93.08, "gamma": 98.61}, "sites": [["Pd", "2i", 0.2385, 0.2525, 0.5038], ["Se", "2i", 0.3556, 0.6559, 0.6573], ["I", "2i", 0.2883, 0.2856, 0.0731], ["Cl", "2i", 0.1271, 0.8535, 0.3211]], "relaxed_in": "r²SCAN+rVV10", "starting_structure": "a calculated one, made by putting other elements into a structure from the Materials Project or the Crystallography Open Database and relaxing it with the learned potential PET-OMat"}, "ground_state": {"method": "r²SCAN+rVV10", "program": "dft", "energy_above_hull_meV_per_atom": 31, "magnetic_order": "none"}, "notes_on_the_results": {"notes": ["HSE06 puts the conduction bottom at zone-boundary point k = (0.5, −0.5, 0), so the electrons' masses may differ from these.", "The gap of these bands, 0.73 eV, is well under HSE06's with spin–orbit coupling, 1.36, so their edges may be other states than the real ones, or have other shapes.", "The remaining notes are on the crystal's structure and ground state.", "The crystal's relaxation moved far from the starting structure.", "In our tests on compounds of Rh, Ir, Pd, Pt or Au with oxygen or a halogen, so narrow a gap in r²SCAN+rVV10 was typically 45 to 65% narrower than HSE06's, which may itself be too wide."], "on_the_method": {"known_error": "These bands' gap is far from HSE06's, which our tests don't cover, and a light band's mass can then be off by a factor of two or more."}}, "run_times": {"this_property": ["r²SCAN+rVV10 single point with band energies, 5 runs (8 atoms, 112 k-points): from 5 s (bands at 146 k-points) to 22 s (bands at 320 k-points) on 16 vCPUs, summing to 80 s.", "r²SCAN+rVV10 single point with band energies (8 atoms, 112 k-points, bands at 2 k-points): 33 s on 4 vCPUs (Intel Xeon).", "BoltzTraP2, band interpolation and Boltzmann transport (8 atoms, 4 bands, 644 irreducible k-points): 11 s on 4 vCPUs (Intel Xeon).", "Together these used 24 vCPU-minutes."]}}